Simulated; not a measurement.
{"formula": "InAl2As3", "space_group": "Cc", "property": "point defect", "of": {"defect": "As vacancy", "site": ["As", "4a", 0.1367, 0.0926, 0.3901]}, "method": {"name": "DD-RSH-CAM supercell at one k-point, with the atoms held where r²SCAN+rVV10 left them after a search in PBEsol, and corrected for its size", "program": "VASP 6.6.1, with our DFT code for the band gap and the permittivities, and pydefect 0.10.1 for the correction", "known_error": "Seven anion vacancies' levels were 0.2 eV from measured ones on average."}, "notes": ["Charges from +3 to −3 were calculated, in a supercell of 48 atoms whose images lie 10.8 Å apart. There, at one mean-value k-point, away from Γ, VASP relaxed 21 defect structures with PBEsol, and then, with r²SCAN+rVV10, the best at each charge that the defect held. A relaxation stops, often at its first step in the second functional, once it is predicted to gain under 4 meV more in the first or 8 meV in the second, and that gain is counted. One that runs out of steps may have up to 50 meV left. The size correction (after Kumagai and Oba) uses a static permittivity of 11.4 to 11.6 by axis. Of three sites it is on the one that is lowest at a charge of +3, by 0.23 and 0.27 eV in PBEsol. Its other charges were started only there, and on another site its levels may differ.", "The remaining notes are on the crystal's structure and ground state.", "The gap in r²SCAN+rVV10 is typically 20 to 30% too narrow, by our tests."], "caution": "Some of these results are doubtful; see the notes after them.", "values": {"host_band_gap_eV": 2.17, "stable_charges": [3, 1, -1, -3], "further_charges_may_be_stable": true, "transition_levels": [{"charges": "+3/+1", "above_valence_band_eV": 0.13, "below_conduction_band_eV": 2.04}, {"charges": "+1/-1", "above_valence_band_eV": 1.15, "below_conduction_band_eV": 1.02}, {"charges": "-1/-3", "above_valence_band_eV": 2.08, "below_conduction_band_eV": 0.09}]}, "structure": {"cell": {"a": 7.094, "b": 12.304, "c": 7.09, "beta": 109.35}, "sites": [["In", "4a", 0, 0.0862, 0], ["Al", "4a", 0.0007, 0.2534, 0.5007], ["Al", "4a", 0.0006, 0.4172, 1], ["As", "4a", 0.1075, 0.4178, 0.3675], ["As", "4a", 0.1329, 0.2605, 0.8693], ["As", "4a", 0.1367, 0.0926, 0.3901]], "relaxed_in": "r²SCAN+rVV10", "starting_structure": "a calculated one from the Alexandria database"}, "ground_state": {"method": "r²SCAN+rVV10", "program": "our DFT code", "energy_above_hull_meV_per_atom": 3, "magnetic_order": "none"}, "notes_on_the_results": {"notes": ["VASP then ran DD-RSH-CAM on seven of the defect's structures and on the perfect cell, with the atoms held. Those are the states that were stable in r²SCAN or might become so, and the hybrid hasn't tested any other charge. The valence-band top is the perfect cell's highest level, moved by r²SCAN's step from its k-point to the true top, and the gap of 2.2 eV is DD-RSH-CAM's by our DFT code. DD-RSH-CAM's share of exact exchange falls from 100% at short range to 11% at long range, which is the inverse of the crystal's electronic permittivity, and is half way between at 0.4 Å.", "As the Fermi level rises through the gap, the defect's charge goes from +3 to +1, then −1, then −3. (+3/+1) lies 0.13 eV above the valence-band top and 2.04 eV below the conduction-band bottom. It takes more than one electron at once (negative U), and there the charge +2 lies 0.22 eV higher. (+1/−1) lies 1.15 eV above the valence-band top and 1.02 eV below the conduction-band bottom. It takes more than one electron at once, but there the charge 0 lies 0.02 eV higher, so near that a negative U isn't shown. (−1/−3) lies 2.08 eV above the valence-band top and 0.09 eV below the conduction-band bottom. It takes more than one electron at once, but there the charge −2 lies 0.03 eV higher, so near that a negative U isn't shown.", "Counting from the valence-band top, the study from r²SCAN+rVV10's energies, in HSE06's gap of 2.0 eV, has (+1/0) at 0.96 eV; (0/−1) at 1.00 eV; (−1/−2) at 1.94 eV; (−2/−3) at 1.95 eV. That puts (+1/0) 1.08 eV, (0/−1) 1.04 eV, (−1/−2) 0.10 eV and (−2/−3) 0.08 eV below HSE06's conduction-band bottom.", "At a charge of +3, its 2 nearest Al (at first 2.44 Å away) move about 0.5 Å outwards, and its 2 nearest In (at first 2.62 Å away) move about 0.45 Å outwards. At a charge of +1, its 2 nearest Al (at first 2.44 Å away) move by 0.2 to 0.5 Å outwards, and its 2 nearest In (at first 2.62 Å away) move about 0.5 Å inwards. At a charge of −1, its 2 nearest Al (at first 2.44 Å away) move about 0.2 Å inwards, and its 2 nearest In (at first 2.62 Å away) move by 0.5 to 0.7 Å inwards. At a charge of −3, its 2 nearest Al (at first 2.44 Å away) move about 0.65 Å inwards, and its 2 nearest In (at first 2.62 Å away) move about 0.55 Å inwards.", "That near the valence-band top, and at so high a charge, (+3/+1) may not lie in the gap at all, given the error of the correction for the cell's size. That near the conduction-band bottom, and at so high a charge, (−1/−3) may not lie in the gap at all, given the error of the correction for the cell's size."]}, "run_times": {"this_property": ["Our DFT code, r²SCAN DFPT permittivity and Born charges with their ground state (12 atoms, 60 k-points, 6×6×6 k-mesh for the density and further k-points of its own for the field's response): 7 s on one H100 GPU.", "Our DFT code, RPA@r²SCAN dielectric matrix at one q-point with its ground state (12 atoms, 3 k-points, 1,218 empty bands, 150 eV screening cutoff): 51 s on 16 vCPUs (Intel Xeon).", "Our DFT code, DD-RSH-CAM single point (12 atoms, 36 k-points): 1.9 min on 16 vCPUs (AMD EPYC).", "Our DFT code, DD-RSH-CAM's screened stand-in single point with band energies (12 atoms, 36 k-points, bands at 2 k-points): 1.9 min on 16 vCPUs (AMD EPYC).", "Our DFT code, r²SCAN single point, 2 runs (12 atoms): 22 s (36 k-points) and 24 s (135 k-points) on 4 vCPUs.", "Our DFT code, r²SCAN single point with band energies, 3 runs (12 atoms): from 26 s (4×4×4 k-mesh, bands at 4 k-points) to 30 s (36 k-points, bands at 64 k-points) on 4 vCPUs (Intel Xeon), summing to 83 s.", "Our DFT code, HSE06 single point with band energies (12 atoms, 36 k-points, bands at 2 k-points): 85 s on 16 vCPUs (AMD EPYC).", "Our DFT code, r²SCAN DFPT Γ-point phonons, permittivity and Born charges with their ground state (12 atoms, 60 k-points, 6×6×6 k-mesh for the density and further k-points of its own for the field's response): 10 min on 4 vCPUs (Intel Xeon 6975P-C).", "pydefect, finite-size charge corrections, 30 runs: 2 to 3 s each on 4 vCPUs, summing to 70 s.", "Its runs, timed or not, include those on the perfect crystal, and the semilocal search for the defect's structures."]}}